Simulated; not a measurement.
{"material": "amorphous Ti₀.₇Al₀.₃O₁.₈₅ on 4H-SiC", "family": "amorphous insulators on GaN and silicon carbide", "design": {"channel": "4H-SiC", "host": "Ti", "guest": "Al", "share": 0.3, "nitrogen": 0}, "what": "one periodic stack of amorphous Ti₀.₇Al₀.₃O₁.₈₅ and 4H-SiC(0001), with two interfaces", "formula": "Al10Ti24C120H24O75Si120", "method": "Quenched from the melt with the learned potential PET-MAD, and partly relaxed in r²SCAN with the channel's inner planes held. The barriers use this stack's line-up, HSE06 edges for the channel, and dielectric-dependent PBE0 edges for the vibrating glass. The channel is two mirrored halves, whose backs are capped with hydrogen and face each other across a gap.", "check_against_measurements": {"summary": "Barriers for holes were compared with 18 photoemission values from three groups, mostly of simple oxides on GaN. A change of insulator within one group's values was 0.63 eV off, against 1.03 eV for predicting no change, but among the metal oxides alone it was hardly better than predicting no change. Barriers for electrons failed the same check (1.6 eV off, no better than no change), and oxynitrides, the interface's own dipole and the other properties are unchecked.", "properties": {"barrier for holes": {"bar": "missed, with an error in a change of 0.63 eV, where 0.5 was allowed and predicting no change gives 1.03", "least_change_taken_as_resolved": "0.65 eV"}}, "failed": {"barrier for electrons": "an error in a change of 1.63 eV, against a bar of 0.50 and 1.60 for predicting no change"}}, "known_limit": "Against 12 measured cases on GaN and SiC, ten of this method's conduction edges were within about 0.8 eV, as often high as low. MgO's was about 3 eV too low, and that of an oxide of Al and Ti 1.5 eV too high. So a change in the barrier for electrons between insulators was no better than predicting none.", "caveats": ["By our own rule, a cell is partly crystallised if its cations' strongest Bragg peak is over half a perfect crystal's. Glassy ones have 0.15 to 0.4 of it, and some lie between.", "The hybrid's gaps of these glasses can miss those of real films by about 2 eV either way. Silica's is 9.9 eV against a measured 8.9 (Afanas'ev and Stesmans, 2000), and MgO's barriers on GaN are 2.3 eV for holes and 0.1 for electrons, against a measured 1.2 and 2.8 (Supardan and colleagues, 2019)."], "why_null": "On GaN, this method put the conduction edge about 3 eV too low for MgO, and 1.5 eV too high for an oxide of Al and Ti, so it gives no barrier for electrons for insulators like those.", "quench_ps": 14.1, "partly_crystallised": false, "strongest_bragg_peak_of_the_cations": 0.407, "barriers_ev": {"electrons": null, "holes": 2.12}, "r2scan_gap_at_one_k_point_ev": 1.798, "largest_force_left_ev_angstrom": 0.092, "structure_from_learned_potential": {"lattice_angstrom": [[9.228, 5.328, 0.0], [-9.228, 5.328, 0.0], [0.0, 0.0, 42.643]], "sites_fractional": [["Si", 0.0007, 0.4997, 0.6426], ["Si", 0.1672, 0.8339, 0.6433], ["Si", 0.0046, 0.0083, 0.6446], ["Si", 0.1713, 0.3374, 0.6424], ["Si", 0.331, 0.6674, 0.6408], ["Si", 0.3377, 0.1689, 0.6418], ["Si", 0.5027, 0.4974, 0.643], ["Si", 0.6609, 0.8263, 0.6442], ["Si", 0.501, 0.0028, 0.6426], ["Si", 0.6682, 0.3344, 0.6422], ["Si", 0.8342, 0.6649, 0.6446], ["Si", 0.8294, 0.1653, 0.6455], ["C", 0.1643, 0.667, 0.6271], ["C", 0.3332, 0.9998, 0.628], ["C", 0.1704, 0.1703, 0.6279], ["C", 0.3374, 0.5019, 0.6278], ["C", 0.4999, 0.8349, 0.6282], ["C", 0.503, 0.334, 0.6271], ["C", 0.6681, 0.6648, 0.6285], ["C", 0.8313, 0.9986, 0.6305], ["C", 0.6679, 0.1682, 0.6279], ["C", 0.8347, 0.5003, 0.6277], ["C", 0.9999, 0.8364, 0.6301], ["C", 0.9998, 0.3311, 0.6292], ["Si", 0.1658, 0.6668, 0.5834], ["Si", 0.3332, 0.9997, 0.5837], ["Si", 0.1671, 0.1672, 0.5837], ["Si", 0.3342, 0.5001, 0.5835], ["Si", 0.5003, 0.8339, 0.5838], ["Si", 0.5008, 0.3337, 0.5833], ["Si", 0.6671, 0.6663, 0.5842], ["Si", 0.8328, 0.9997, 0.5849], ["Si", 0.6673, 0.1671, 0.5838], ["Si", 0.8334, 0.5001, 0.5837], ["Si", 0.9995, 0.8339, 0.5847], ["Si", 0.9994, 0.3324, 0.5843], ["C", 0.1667, 0.5, 0.569], ["C", 0.3333, 0.8333, 0.569], ["C", 0.1667, 1.0, 0.569], ["C", 0.3333, 0.3333, 0.569], ["C", 0.5, 0.6667, 0.569], ["C", 0.5, 0.1667, 0.569], ["C", 0.6667, 0.5, 0.569], ["C", 0.8333, 0.8333, 0.569], ["C", 0.6667, 1.0, 0.569], ["C", 0.8333, 0.3333, 0.569], ["C", 0.0, 0.6667, 0.569], ["C", 0.0, 0.1667, 0.569], ["Si", 0.1667, 0.5, 0.5246], ["Si", 0.3333, 0.8333, 0.5246], ["Si", 0.1667, 1.0, 0.5246], ["Si", 0.3333, 0.3333, 0.5246], ["Si", 0.5, 0.6667, 0.5246], ["Si", 0.5, 0.1667, 0.5246], ["Si", 0.6667, 0.5, 0.5246], ["Si", 0.8333, 0.8333, 0.5246], ["Si", 0.6667, 1.0, 0.5246], ["Si", 0.8333, 0.3333, 0.5246], ["Si", 0.0, 0.6667, 0.5246], ["Si", 0.0, 0.1667, 0.5246], ["C", 0.1667, 0.6667, 0.5098], ["C", 0.3333, 0.0, 0.5098], ["C", 0.1667, 0.1667, 0.5098], ["C", 0.3333, 0.5, 0.5098], ["C", 0.5, 0.8333, 0.5098], ["C", 0.5, 0.3333, 0.5098], ["C", 0.6667, 0.6667, 0.5098], ["C", 0.8333, 0.0, 0.5098], ["C", 0.6667, 0.1667, 0.5098], ["C", 0.8333, 0.5, 0.5098], ["C", 0.0, 0.8333, 0.5098], ["C", 0.0, 0.3333, 0.5098], ["Si", 0.1667, 0.6667, 0.4655], ["Si", 0.3333, 0.0, 0.4655], ["Si", 0.1667, 0.1667, 0.4655], ["Si", 0.3333, 0.5, 0.4655], ["Si", 0.5, 0.8333, 0.4655], ["Si", 0.5, 0.3333, 0.4655], ["Si", 0.6667, 0.6667, 0.4655], ["Si", 0.8333, 0.0, 0.4655], ["Si", 0.6667, 0.1667, 0.4655], ["Si", 0.8333, 0.5, 0.4655], ["Si", 0.0, 0.8333, 0.4655], ["Si", 0.0, 0.3333, 0.4655], ["C", 1.0, 0.5, 0.4509], ["C", 0.1667, 0.8333, 0.4509], ["C", 0.0, 0.0, 0.4509], ["C", 0.1667, 0.3333, 0.4509], ["C", 0.3333, 0.6667, 0.4509], ["C", 0.3333, 0.1667, 0.4509], ["C", 0.5, 0.5, 0.4509], ["C", 0.6667, 0.8333, 0.4509], ["C", 0.5, 1.0, 0.4509], ["C", 0.6667, 0.3333, 0.4509], ["C", 0.8333, 0.6667, 0.4509], ["C", 0.8333, 0.1667, 0.4509], ["Si", 1.0, 0.5, 0.4065], ["Si", 0.1667, 0.8333, 0.4065], ["Si", 0.0, 0.0, 0.4065], ["Si", 0.1667, 0.3333, 0.4065], ["Si", 0.3333, 0.6667, 0.4065], ["Si", 0.3333, 0.1667, 0.4065], ["Si", 0.5, 0.5, 0.4065], ["Si", 0.6667, 0.8333, 0.4065], ["Si", 0.5, 1.0, 0.4065], ["Si", 0.6667, 0.3333, 0.4065], ["Si", 0.8333, 0.6667, 0.4065], ["Si", 0.8333, 0.1667, 0.4065], ["C", 0.1667, 0.6667, 0.3917], ["C", 0.3333, 0.0, 0.3917], ["C", 0.1667, 0.1667, 0.3917], ["C", 0.3333, 0.5, 0.3917], ["C", 0.5, 0.8333, 0.3917], ["C", 0.5, 0.3333, 0.3917], ["C", 0.6667, 0.6667, 0.3917], ["C", 0.8333, 0.0, 0.3917], ["C", 0.6667, 0.1667, 0.3917], ["C", 0.8333, 0.5, 0.3917], ["C", 0.0, 0.8333, 0.3917], ["C", 0.0, 0.3333, 0.3917], ["H", 0.1667, 0.6667, 0.3666], ["H", 0.3333, 0.0, 0.3666], ["H", 0.1667, 0.1667, 0.3666], ["H", 0.3333, 0.5, 0.3666], ["H", 0.5, 0.8333, 0.3666], ["H", 0.5, 0.3333, 0.3666], ["H", 0.6667, 0.6667, 0.3666], ["H", 0.8333, 0.0, 0.3666], ["H", 0.6667, 0.1667, 0.3666], ["H", 0.8333, 0.5, 0.3666], ["H", 0.0, 0.8333, 0.3666], ["H", 0.0, 0.3333, 0.3666], ["Si", 0.9998, 0.5041, 0.9996], ["Si", 0.1641, 0.8327, 0.9991], ["Si", 0.0033, 0.0067, 0.0022], ["Si", 0.1726, 0.3433, 0.9999], ["Si", 0.3388, 0.6712, 0.9999], ["Si", 0.3355, 0.1715, 0.0003], ["Si", 0.5005, 0.5048, 0.0012], ["Si", 0.6714, 0.8385, 0.9996], ["Si", 0.5004, 0.9999, 0.999], ["Si", 0.6654, 0.3375, 0.0009], ["Si", 0.836, 0.6741, 0.9998], ["Si", 0.8332, 0.1765, 0.9993], ["C", 0.1685, 0.6683, 0.0139], ["C", 0.3327, 0.0011, 0.0133], ["C", 0.1701, 0.1738, 0.0145], ["C", 0.3362, 0.5057, 0.016], ["C", 0.5039, 0.8368, 0.0146], ["C", 0.501, 0.3375, 0.0155], ["C", 0.669, 0.671, 0.0147], ["C", 0.8347, 0.0081, 0.0143], ["C", 0.6646, 0.1697, 0.0145], ["C", 0.8339, 0.5047, 0.0144], ["C", 0.0017, 0.8376, 0.0155], ["C", 0.0022, 0.3387, 0.014], ["Si", 0.1669, 0.6666, 0.0587], ["Si", 0.333, 0.9999, 0.0584], ["Si", 0.1675, 0.1682, 0.0591], ["Si", 0.3337, 0.5011, 0.0595], ["Si", 0.5008, 0.8338, 0.0589], ["Si", 0.5002, 0.3339, 0.0594], ["Si", 0.6671, 0.6676, 0.059], ["Si", 0.8331, 0.0015, 0.0589], ["Si", 0.666, 0.1668, 0.0589], ["Si", 0.8335, 0.501, 0.059], ["Si", 0.0003, 0.8337, 0.0593], ["Si", 0.0005, 0.3344, 0.0587], ["C", 0.1667, 0.5, 0.0737], ["C", 0.3333, 0.8333, 0.0737], ["C", 0.1667, 1.0, 0.0737], ["C", 0.3333, 0.3333, 0.0737], ["C", 0.5, 0.6667, 0.0737], ["C", 0.5, 0.1667, 0.0737], ["C", 0.6667, 0.5, 0.0737], ["C", 0.8333, 0.8333, 0.0737], ["C", 0.6667, 1.0, 0.0737], ["C", 0.8333, 0.3333, 0.0737], ["C", 0.0, 0.6667, 0.0737], ["C", 0.0, 0.1667, 0.0737], ["Si", 0.1667, 0.5, 0.1181], ["Si", 0.3333, 0.8333, 0.1181], ["Si", 0.1667, 1.0, 0.1181], ["Si", 0.3333, 0.3333, 0.1181], ["Si", 0.5, 0.6667, 0.1181], ["Si", 0.5, 0.1667, 0.1181], ["Si", 0.6667, 0.5, 0.1181], ["Si", 0.8333, 0.8333, 0.1181], ["Si", 0.6667, 1.0, 0.1181], ["Si", 0.8333, 0.3333, 0.1181], ["Si", 0.0, 0.6667, 0.1181], ["Si", 0.0, 0.1667, 0.1181], ["C", 0.1667, 0.6667, 0.1329], ["C", 0.3333, 0.0, 0.1329], ["C", 0.1667, 0.1667, 0.1329], ["C", 0.3333, 0.5, 0.1329], ["C", 0.5, 0.8333, 0.1329], ["C", 0.5, 0.3333, 0.1329], ["C", 0.6667, 0.6667, 0.1329], ["C", 0.8333, 0.0, 0.1329], ["C", 0.6667, 0.1667, 0.1329], ["C", 0.8333, 0.5, 0.1329], ["C", 0.0, 0.8333, 0.1329], ["C", 0.0, 0.3333, 0.1329], ["Si", 0.1667, 0.6667, 0.1771], ["Si", 0.3333, 0.0, 0.1771], ["Si", 0.1667, 0.1667, 0.1771], ["Si", 0.3333, 0.5, 0.1771], ["Si", 0.5, 0.8333, 0.1771], ["Si", 0.5, 0.3333, 0.1771], ["Si", 0.6667, 0.6667, 0.1771], ["Si", 0.8333, 0.0, 0.1771], ["Si", 0.6667, 0.1667, 0.1771], ["Si", 0.8333, 0.5, 0.1771], ["Si", 0.0, 0.8333, 0.1771], ["Si", 0.0, 0.3333, 0.1771], ["C", 1.0, 0.5, 0.1918], ["C", 0.1667, 0.8333, 0.1918], ["C", 0.0, 0.0, 0.1918], ["C", 0.1667, 0.3333, 0.1918], ["C", 0.3333, 0.6667, 0.1918], ["C", 0.3333, 0.1667, 0.1918], ["C", 0.5, 0.5, 0.1918], ["C", 0.6667, 0.8333, 0.1918], ["C", 0.5, 1.0, 0.1918], ["C", 0.6667, 0.3333, 0.1918], ["C", 0.8333, 0.6667, 0.1918], ["C", 0.8333, 0.1667, 0.1918], ["Si", 1.0, 0.5, 0.2362], ["Si", 0.1667, 0.8333, 0.2362], ["Si", 0.0, 0.0, 0.2362], ["Si", 0.1667, 0.3333, 0.2362], ["Si", 0.3333, 0.6667, 0.2362], ["Si", 0.3333, 0.1667, 0.2362], ["Si", 0.5, 0.5, 0.2362], ["Si", 0.6667, 0.8333, 0.2362], ["Si", 0.5, 1.0, 0.2362], ["Si", 0.6667, 0.3333, 0.2362], ["Si", 0.8333, 0.6667, 0.2362], ["Si", 0.8333, 0.1667, 0.2362], ["C", 0.1667, 0.6667, 0.251], ["C", 0.3333, 0.0, 0.251], ["C", 0.1667, 0.1667, 0.251], ["C", 0.3333, 0.5, 0.251], ["C", 0.5, 0.8333, 0.251], ["C", 0.5, 0.3333, 0.251], ["C", 0.6667, 0.6667, 0.251], ["C", 0.8333, 0.0, 0.251], ["C", 0.6667, 0.1667, 0.251], ["C", 0.8333, 0.5, 0.251], ["C", 0.0, 0.8333, 0.251], ["C", 0.0, 0.3333, 0.251], ["H", 0.1667, 0.6667, 0.2761], ["H", 0.3333, 0.0, 0.2761], ["H", 0.1667, 0.1667, 0.2761], ["H", 0.3333, 0.5, 0.2761], ["H", 0.5, 0.8333, 0.2761], ["H", 0.5, 0.3333, 0.2761], ["H", 0.6667, 0.6667, 0.2761], ["H", 0.8333, 0.0, 0.2761], ["H", 0.6667, 0.1667, 0.2761], ["H", 0.8333, 0.5, 0.2761], ["H", 0.0, 0.8333, 0.2761], ["H", 0.0, 0.3333, 0.2761], ["O", 0.6419, 0.572, 0.8628], ["O", 0.3471, 0.9336, 0.9049], ["O", 0.1728, 0.9783, 0.8536], ["Al", 0.4778, 0.4445, 0.7803], ["Ti", 0.1685, 0.0167, 0.7594], ["Ti", 0.9708, 0.827, 0.8235], ["O", 0.2937, 0.9547, 0.7435], ["O", 0.1354, 0.2438, 0.8463], ["Al", 0.0486, 0.5985, 0.8202], ["Al", 0.5855, 0.0055, 0.7801], ["Ti", 0.4702, 0.3013, 0.7122], ["O", 0.0123, 0.2748, 0.7966], ["O", 0.3861, 0.6783, 0.9045], ["O", 0.8239, 0.515, 0.9101], ["O", 0.2621, 0.1918, 0.733], ["O", 0.2022, 0.1381, 0.8983], ["O", 0.603, 0.8092, 0.8499], ["O", 0.3093, 0.6547, 0.6783], ["O", 0.8275, 0.2327, 0.7537], ["Ti", 0.7501, 0.9581, 0.8719], ["Ti", 0.5305, 0.6233, 0.8422], ["O", 0.3253, 0.0853, 0.7975], ["O", 0.6746, 0.3416, 0.6818], ["Al", 0.6956, 0.7783, 0.7804], ["Al", 0.5494, 0.2396, 0.8251], ["Al", 0.8392, 0.494, 0.6992], ["O", 0.51, 0.4527, 0.7395], ["O", 0.3283, 0.5131, 0.8488], ["O", 0.0472, 0.4535, 0.8488], ["O", 0.8279, 0.2123, 0.9617], ["O", 0.2989, 0.3443, 0.797], ["O", 0.8875, 0.9919, 0.9059], ["Ti", 0.0101, 0.4432, 0.7634], ["Ti", 0.8619, 0.8734, 0.9399], ["Ti", 0.359, 0.082, 0.8813], ["O", 0.8097, 0.1609, 0.684], ["O", 0.0655, 0.0218, 0.7982], ["O", 0.8411, 0.4655, 0.7394], ["Ti", 0.1584, 0.8018, 0.7233], ["Al", 0.7789, 0.5301, 0.8693], ["O", 0.159, 0.5422, 0.795], ["O", 0.5405, 0.6211, 0.7978], ["O", 0.1145, 0.7867, 0.803], ["O", 0.1709, 0.8336, 0.6814], ["O", 0.8014, 0.1166, 0.8486], ["Ti", 0.2172, 0.5306, 0.7109], ["O", 0.9001, 0.9069, 0.8541], ["O", 0.0014, 0.0048, 0.9638], ["O", 0.4918, 0.4978, 0.9628], ["Ti", 0.5598, 0.6471, 0.7126], ["O", 0.6615, 0.344, 0.9614], ["O", 0.9898, 0.0733, 0.7439], ["O", 0.6305, 0.7901, 0.6815], ["O", 0.1148, 0.6393, 0.9058], ["O", 0.7266, 0.958, 0.7877], ["O", 0.1878, 0.4167, 0.9019], ["Ti", 0.8583, 0.3008, 0.8577], ["O", 0.4215, 0.4233, 0.9101], ["O", 0.9868, 0.8266, 0.9107], ["O", 0.9333, 0.6459, 0.846], ["O", 0.034, 0.8499, 0.7404], ["Ti", 0.008, 0.6851, 0.9308], ["O", 0.8922, 0.4547, 0.7955], ["O", 0.864, 0.2903, 0.8995], ["Ti", 0.491, 0.3278, 0.9377], ["O", 0.3514, 0.1895, 0.962], ["O", 0.3592, 0.1841, 0.6796], ["O", 0.1942, 0.3724, 0.9621], ["Ti", 0.4577, 0.8719, 0.9247], ["Ti", 0.2208, 0.6019, 0.8783], ["O", 0.6895, 0.7444, 0.7411], ["O", 0.59, 0.9897, 0.7391], ["O", 0.4249, 0.8766, 0.7975], ["O", 0.7132, 0.349, 0.8524], ["Ti", 0.2648, 0.3166, 0.8798], ["O", 0.456, 0.0619, 0.8473], ["O", 0.1423, 0.805, 0.9614], ["O", 0.5738, 0.2373, 0.7351], ["O", 0.8319, 0.6428, 0.6827], ["O", 0.3936, 0.2611, 0.8504], ["O", 0.5011, 0.9842, 0.9611], ["O", 0.2377, 0.7284, 0.8472], ["Ti", 0.1063, 0.1936, 0.7126], ["O", 0.5111, 0.019, 0.6808], ["O", 0.1809, 0.3518, 0.6813], ["O", 0.8256, 0.7526, 0.7986], ["O", 0.977, 0.5027, 0.9603], ["Al", 0.717, 0.3418, 0.7707], ["O", 0.1325, 0.6167, 0.7359], ["Ti", 0.8272, 0.3529, 0.9359], ["Ti", 0.3306, 0.5098, 0.9348], ["Al", 0.1752, 0.4044, 0.8181], ["O", 0.6949, 0.8418, 0.9612], ["O", 0.8486, 0.6948, 0.9613], ["Ti", 0.8982, 0.1269, 0.7725], ["O", 0.9925, 0.4972, 0.6812], ["O", 0.6217, 0.9528, 0.9028], ["O", 0.3873, 0.6057, 0.7308], ["O", 0.3556, 0.6739, 0.9614], ["O", 0.1005, 0.3585, 0.735], ["O", 0.0299, 0.05, 0.6821], ["O", 0.5067, 0.4833, 0.6818], ["Al", 0.039, 0.9769, 0.8837], ["Ti", 0.3048, 0.8986, 0.8209], ["O", 0.506, 0.2273, 0.9063], ["Ti", 0.6467, 0.1231, 0.7104], ["Ti", 0.2327, 0.1654, 0.8199], ["O", 0.5888, 0.3789, 0.795], ["O", 0.6353, 0.1765, 0.7966]]}, "structure_after_r2scan": {"lattice_angstrom": [[9.228, 5.328, 0.0], [-9.228, 5.328, 0.0], [0.0, 0.0, 42.643]], "sites_fractional": [["Si", 0.9996, 0.4989, 0.6423], ["Si", 0.1672, 0.8333, 0.6425], ["Si", 0.0023, 0.0046, 0.644], ["Si", 0.169, 0.3338, 0.6431], ["Si", 0.3291, 0.6653, 0.6414], ["Si", 0.3357, 0.1677, 0.6422], ["Si", 0.5031, 0.4986, 0.6419], ["Si", 0.6608, 0.8267, 0.6437], ["Si", 0.5007, 0.002, 0.6427], ["Si", 0.6683, 0.3355, 0.641], ["Si", 0.8346, 0.6652, 0.6439], ["Si", 0.8294, 0.1647, 0.6449], ["C", 0.1641, 0.666, 0.6271], ["C", 0.3337, 0.0004, 0.6282], ["C", 0.1689, 0.1682, 0.6282], ["C", 0.3355, 0.4999, 0.6282], ["C", 0.4982, 0.8334, 0.6284], ["C", 0.5012, 0.333, 0.6271], ["C", 0.6684, 0.6658, 0.6282], ["C", 0.8305, 0.9977, 0.6301], ["C", 0.6673, 0.1679, 0.6279], ["C", 0.8345, 0.5004, 0.6272], ["C", 0.9999, 0.8353, 0.6295], ["C", 0.9997, 0.3307, 0.6292], ["Si", 0.1658, 0.6665, 0.5834], ["Si", 0.3334, 0.0, 0.5838], ["Si", 0.167, 0.1669, 0.5838], ["Si", 0.3337, 0.4997, 0.5837], ["Si", 0.4997, 0.8335, 0.5839], ["Si", 0.5002, 0.3333, 0.5832], ["Si", 0.6673, 0.6666, 0.5839], ["Si", 0.8326, 0.9994, 0.5847], ["Si", 0.6671, 0.1669, 0.5837], ["Si", 0.8336, 0.5002, 0.5834], ["Si", 0.9995, 0.8336, 0.5844], ["Si", 0.9995, 0.3323, 0.5843], ["C", 0.1667, 0.5, 0.569], ["C", 0.3333, 0.8333, 0.569], ["C", 0.1667, 1.0, 0.569], ["C", 0.3333, 0.3333, 0.569], ["C", 0.5, 0.6667, 0.569], ["C", 0.5, 0.1667, 0.569], ["C", 0.6667, 0.5, 0.569], ["C", 0.8333, 0.8333, 0.569], ["C", 0.6667, 1.0, 0.569], ["C", 0.8333, 0.3333, 0.569], ["C", 0.0, 0.6667, 0.569], ["C", 0.0, 0.1667, 0.569], ["Si", 0.1667, 0.5, 0.5246], ["Si", 0.3333, 0.8333, 0.5246], ["Si", 0.1667, 1.0, 0.5246], ["Si", 0.3333, 0.3333, 0.5246], ["Si", 0.5, 0.6667, 0.5246], ["Si", 0.5, 0.1667, 0.5246], ["Si", 0.6667, 0.5, 0.5246], ["Si", 0.8333, 0.8333, 0.5246], ["Si", 0.6667, 1.0, 0.5246], ["Si", 0.8333, 0.3333, 0.5246], ["Si", 0.0, 0.6667, 0.5246], ["Si", 0.0, 0.1667, 0.5246], ["C", 0.1667, 0.6667, 0.5098], ["C", 0.3333, 0.0, 0.5098], ["C", 0.1667, 0.1667, 0.5098], ["C", 0.3333, 0.5, 0.5098], ["C", 0.5, 0.8333, 0.5098], ["C", 0.5, 0.3333, 0.5098], ["C", 0.6667, 0.6667, 0.5098], ["C", 0.8333, 0.0, 0.5098], ["C", 0.6667, 0.1667, 0.5098], ["C", 0.8333, 0.5, 0.5098], ["C", 0.0, 0.8333, 0.5098], ["C", 0.0, 0.3333, 0.5098], ["Si", 0.1667, 0.6667, 0.4655], ["Si", 0.3333, 0.0, 0.4655], ["Si", 0.1667, 0.1667, 0.4655], ["Si", 0.3333, 0.5, 0.4655], ["Si", 0.5, 0.8333, 0.4655], ["Si", 0.5, 0.3333, 0.4655], ["Si", 0.6667, 0.6667, 0.4655], ["Si", 0.8333, 0.0, 0.4655], ["Si", 0.6667, 0.1667, 0.4655], ["Si", 0.8333, 0.5, 0.4655], ["Si", 0.0, 0.8333, 0.4655], ["Si", 0.0, 0.3333, 0.4655], ["C", 1.0, 0.5, 0.4509], ["C", 0.1667, 0.8333, 0.4509], ["C", 0.0, 0.0, 0.4509], ["C", 0.1667, 0.3333, 0.4509], ["C", 0.3333, 0.6667, 0.4509], ["C", 0.3333, 0.1667, 0.4509], ["C", 0.5, 0.5, 0.4509], ["C", 0.6667, 0.8333, 0.4509], ["C", 0.5, 1.0, 0.4509], ["C", 0.6667, 0.3333, 0.4509], ["C", 0.8333, 0.6667, 0.4509], ["C", 0.8333, 0.1667, 0.4509], ["Si", 1.0, 0.5, 0.4065], ["Si", 0.1667, 0.8333, 0.4065], ["Si", 0.0, 0.0, 0.4065], ["Si", 0.1667, 0.3333, 0.4065], ["Si", 0.3333, 0.6667, 0.4065], ["Si", 0.3333, 0.1667, 0.4065], ["Si", 0.5, 0.5, 0.4065], ["Si", 0.6667, 0.8333, 0.4065], ["Si", 0.5, 1.0, 0.4065], ["Si", 0.6667, 0.3333, 0.4065], ["Si", 0.8333, 0.6667, 0.4065], ["Si", 0.8333, 0.1667, 0.4065], ["C", 0.1667, 0.6667, 0.3917], ["C", 0.3333, 0.0, 0.3917], ["C", 0.1667, 0.1667, 0.3917], ["C", 0.3333, 0.5, 0.3917], ["C", 0.5, 0.8333, 0.3917], ["C", 0.5, 0.3333, 0.3917], ["C", 0.6667, 0.6667, 0.3917], ["C", 0.8333, 0.0, 0.3917], ["C", 0.6667, 0.1667, 0.3917], ["C", 0.8333, 0.5, 0.3917], ["C", 0.0, 0.8333, 0.3917], ["C", 0.0, 0.3333, 0.3917], ["H", 0.1667, 0.6667, 0.3666], ["H", 0.3333, 0.0, 0.3666], ["H", 0.1667, 0.1667, 0.3666], ["H", 0.3333, 0.5, 0.3666], ["H", 0.5, 0.8333, 0.3666], ["H", 0.5, 0.3333, 0.3666], ["H", 0.6667, 0.6667, 0.3666], ["H", 0.8333, 0.0, 0.3666], ["H", 0.6667, 0.1667, 0.3666], ["H", 0.8333, 0.5, 0.3666], ["H", 0.0, 0.8333, 0.3666], ["H", 0.0, 0.3333, 0.3666], ["Si", 0.9963, 0.498, 0.9996], ["Si", 0.1613, 0.8269, 0.9985], ["Si", 0.0008, 0.0015, 0.0016], ["Si", 0.169, 0.338, 0.0002], ["Si", 0.337, 0.6664, 0.9996], ["Si", 0.3331, 0.1663, 0.0001], ["Si", 0.4978, 0.4993, 0.0006], ["Si", 0.6694, 0.8335, 0.9997], ["Si", 0.4979, 0.9943, 0.9984], ["Si", 0.6633, 0.3317, 0.001], ["Si", 0.833, 0.6681, 1.0], ["Si", 0.8308, 0.1704, 0.9994], ["C", 0.1665, 0.6636, 0.0135], ["C", 0.3304, 0.9963, 0.0128], ["C", 0.1677, 0.169, 0.0142], ["C", 0.3343, 0.5013, 0.0157], ["C", 0.502, 0.8325, 0.0145], ["C", 0.4989, 0.333, 0.0152], ["C", 0.6661, 0.6657, 0.0145], ["C", 0.8333, 0.0033, 0.0142], ["C", 0.6622, 0.1643, 0.0143], ["C", 0.8315, 0.4998, 0.0144], ["C", 0.9998, 0.8332, 0.0151], ["C", 0.9996, 0.334, 0.0142], ["Si", 0.1666, 0.6657, 0.0585], ["Si", 0.3325, 0.9989, 0.0582], ["Si", 0.167, 0.1672, 0.0589], ["Si", 0.3336, 0.5005, 0.0593], ["Si", 0.5006, 0.8331, 0.0587], ["Si", 0.4999, 0.3333, 0.0593], ["Si", 0.6664, 0.6664, 0.0589], ["Si", 0.8329, 0.0008, 0.0588], ["Si", 0.6654, 0.1657, 0.0588], ["Si", 0.833, 0.5001, 0.059], ["Si", 0.0001, 0.8331, 0.0591], ["Si", 1.0, 0.3336, 0.0588], ["C", 0.1667, 0.5, 0.0737], ["C", 0.3333, 0.8333, 0.0737], ["C", 0.1667, 1.0, 0.0737], ["C", 0.3333, 0.3333, 0.0737], ["C", 0.5, 0.6667, 0.0737], ["C", 0.5, 0.1667, 0.0737], ["C", 0.6667, 0.5, 0.0737], ["C", 0.8333, 0.8333, 0.0737], ["C", 0.6667, 1.0, 0.0737], ["C", 0.8333, 0.3333, 0.0737], ["C", 0.0, 0.6667, 0.0737], ["C", 0.0, 0.1667, 0.0737], ["Si", 0.1667, 0.5, 0.1181], ["Si", 0.3333, 0.8333, 0.1181], ["Si", 0.1667, 1.0, 0.1181], ["Si", 0.3333, 0.3333, 0.1181], ["Si", 0.5, 0.6667, 0.1181], ["Si", 0.5, 0.1667, 0.1181], ["Si", 0.6667, 0.5, 0.1181], ["Si", 0.8333, 0.8333, 0.1181], ["Si", 0.6667, 1.0, 0.1181], ["Si", 0.8333, 0.3333, 0.1181], ["Si", 0.0, 0.6667, 0.1181], ["Si", 0.0, 0.1667, 0.1181], ["C", 0.1667, 0.6667, 0.1329], ["C", 0.3333, 0.0, 0.1329], ["C", 0.1667, 0.1667, 0.1329], ["C", 0.3333, 0.5, 0.1329], ["C", 0.5, 0.8333, 0.1329], ["C", 0.5, 0.3333, 0.1329], ["C", 0.6667, 0.6667, 0.1329], ["C", 0.8333, 0.0, 0.1329], ["C", 0.6667, 0.1667, 0.1329], ["C", 0.8333, 0.5, 0.1329], ["C", 0.0, 0.8333, 0.1329], ["C", 0.0, 0.3333, 0.1329], ["Si", 0.1667, 0.6667, 0.1771], ["Si", 0.3333, 0.0, 0.1771], ["Si", 0.1667, 0.1667, 0.1771], ["Si", 0.3333, 0.5, 0.1771], ["Si", 0.5, 0.8333, 0.1771], ["Si", 0.5, 0.3333, 0.1771], ["Si", 0.6667, 0.6667, 0.1771], ["Si", 0.8333, 0.0, 0.1771], ["Si", 0.6667, 0.1667, 0.1771], ["Si", 0.8333, 0.5, 0.1771], ["Si", 0.0, 0.8333, 0.1771], ["Si", 0.0, 0.3333, 0.1771], ["C", 1.0, 0.5, 0.1918], ["C", 0.1667, 0.8333, 0.1918], ["C", 0.0, 0.0, 0.1918], ["C", 0.1667, 0.3333, 0.1918], ["C", 0.3333, 0.6667, 0.1918], ["C", 0.3333, 0.1667, 0.1918], ["C", 0.5, 0.5, 0.1918], ["C", 0.6667, 0.8333, 0.1918], ["C", 0.5, 1.0, 0.1918], ["C", 0.6667, 0.3333, 0.1918], ["C", 0.8333, 0.6667, 0.1918], ["C", 0.8333, 0.1667, 0.1918], ["Si", 1.0, 0.5, 0.2362], ["Si", 0.1667, 0.8333, 0.2362], ["Si", 0.0, 0.0, 0.2362], ["Si", 0.1667, 0.3333, 0.2362], ["Si", 0.3333, 0.6667, 0.2362], ["Si", 0.3333, 0.1667, 0.2362], ["Si", 0.5, 0.5, 0.2362], ["Si", 0.6667, 0.8333, 0.2362], ["Si", 0.5, 1.0, 0.2362], ["Si", 0.6667, 0.3333, 0.2362], ["Si", 0.8333, 0.6667, 0.2362], ["Si", 0.8333, 0.1667, 0.2362], ["C", 0.1667, 0.6667, 0.251], ["C", 0.3333, 0.0, 0.251], ["C", 0.1667, 0.1667, 0.251], ["C", 0.3333, 0.5, 0.251], ["C", 0.5, 0.8333, 0.251], ["C", 0.5, 0.3333, 0.251], ["C", 0.6667, 0.6667, 0.251], ["C", 0.8333, 0.0, 0.251], ["C", 0.6667, 0.1667, 0.251], ["C", 0.8333, 0.5, 0.251], ["C", 0.0, 0.8333, 0.251], ["C", 0.0, 0.3333, 0.251], ["H", 0.1667, 0.6667, 0.2761], ["H", 0.3333, 0.0, 0.2761], ["H", 0.1667, 0.1667, 0.2761], ["H", 0.3333, 0.5, 0.2761], ["H", 0.5, 0.8333, 0.2761], ["H", 0.5, 0.3333, 0.2761], ["H", 0.6667, 0.6667, 0.2761], ["H", 0.8333, 0.0, 0.2761], ["H", 0.6667, 0.1667, 0.2761], ["H", 0.8333, 0.5, 0.2761], ["H", 0.0, 0.8333, 0.2761], ["H", 0.0, 0.3333, 0.2761], ["O", 0.6221, 0.5342, 0.8611], ["O", 0.336, 0.9061, 0.905], ["O", 0.1593, 0.9457, 0.854], ["Al", 0.4579, 0.4075, 0.7794], ["Ti", 0.1832, 0.9869, 0.7612], ["Ti", 0.957, 0.7941, 0.823], ["O", 0.3088, 0.9299, 0.7436], ["O", 0.1177, 0.2077, 0.8464], ["Al", 0.0302, 0.5623, 0.82], ["Al", 0.5567, 0.9627, 0.7792], ["Ti", 0.4966, 0.3071, 0.7074], ["O", 0.9876, 0.2304, 0.7962], ["O", 0.3666, 0.649, 0.9047], ["O", 0.8058, 0.4887, 0.9095], ["O", 0.215, 0.1413, 0.737], ["O", 0.1881, 0.1087, 0.8982], ["O", 0.5855, 0.771, 0.8498], ["O", 0.3059, 0.6469, 0.6791], ["O", 0.8174, 0.2322, 0.7507], ["Ti", 0.7324, 0.9228, 0.8714], ["Ti", 0.5094, 0.5855, 0.8411], ["O", 0.3295, 0.0656, 0.7997], ["O", 0.6742, 0.3491, 0.6809], ["Al", 0.6806, 0.7449, 0.78], ["Al", 0.5242, 0.1946, 0.8217], ["Al", 0.8421, 0.4995, 0.6993], ["O", 0.4838, 0.4143, 0.7386], ["O", 0.3075, 0.4757, 0.8486], ["O", 0.0274, 0.4161, 0.8484], ["O", 0.8248, 0.1995, 0.9617], ["O", 0.2809, 0.3106, 0.7972], ["O", 0.877, 0.9689, 0.9045], ["Ti", 0.9974, 0.4271, 0.761], ["Ti", 0.8561, 0.8605, 0.94], ["Ti", 0.3473, 0.0562, 0.8816], ["O", 0.8109, 0.1599, 0.6834], ["O", 0.0638, 0.9852, 0.7973], ["O", 0.8337, 0.4625, 0.7391], ["Ti", 0.17, 0.7857, 0.7212], ["Al", 0.7605, 0.495, 0.8683], ["O", 0.1398, 0.5063, 0.7947], ["O", 0.5253, 0.5856, 0.7967], ["O", 0.1039, 0.7552, 0.8039], ["O", 0.1748, 0.8333, 0.6805], ["O", 0.7788, 0.0804, 0.8484], ["Ti", 0.2153, 0.5112, 0.7106], ["O", 0.8861, 0.876, 0.8532], ["O", 0.9969, 0.9955, 0.9631], ["O", 0.4856, 0.4873, 0.9619], ["Ti", 0.5573, 0.6464, 0.7105], ["O", 0.6571, 0.3321, 0.9614], ["O", 0.9309, 0.0497, 0.7405], ["O", 0.6314, 0.7944, 0.6814], ["O", 0.0944, 0.6098, 0.9056], ["O", 0.6979, 0.9167, 0.7883], ["O", 0.1733, 0.3871, 0.9021], ["Ti", 0.8367, 0.2651, 0.8579], ["O", 0.4087, 0.3989, 0.9097], ["O", 0.9747, 0.804, 0.9104], ["O", 0.9167, 0.6116, 0.8454], ["O", 0.046, 0.8283, 0.7399], ["Ti", 0.9987, 0.6679, 0.9317], ["O", 0.8777, 0.4278, 0.7944], ["O", 0.843, 0.2616, 0.8997], ["Ti", 0.4873, 0.3123, 0.937], ["O", 0.3464, 0.1803, 0.9616], ["O", 0.3548, 0.1843, 0.6808], ["O", 0.1857, 0.3629, 0.9623], ["Ti", 0.4451, 0.8466, 0.9261], ["Ti", 0.1989, 0.5642, 0.8793], ["O", 0.6834, 0.7134, 0.7405], ["O", 0.5996, 0.9707, 0.739], ["O", 0.4006, 0.837, 0.7977], ["O", 0.6955, 0.3141, 0.8507], ["Ti", 0.2508, 0.2879, 0.88], ["O", 0.4436, 0.029, 0.8481], ["O", 0.1368, 0.7935, 0.9607], ["O", 0.5742, 0.22, 0.733], ["O", 0.8328, 0.6446, 0.6819], ["O", 0.3759, 0.2272, 0.851], ["O", 0.4952, 0.9729, 0.9606], ["O", 0.2215, 0.6908, 0.8477], ["Ti", 0.0801, 0.1651, 0.7146], ["O", 0.5126, 0.0175, 0.6811], ["O", 0.1749, 0.3385, 0.6822], ["O", 0.8137, 0.7221, 0.7976], ["O", 0.969, 0.4911, 0.9604], ["Al", 0.7068, 0.3173, 0.7691], ["O", 0.1288, 0.5987, 0.7351], ["Ti", 0.8193, 0.3366, 0.9358], ["Ti", 0.3244, 0.4912, 0.935], ["Al", 0.1501, 0.3646, 0.8174], ["O", 0.6923, 0.8334, 0.9613], ["O", 0.8427, 0.6824, 0.9612], ["Ti", 0.8541, 0.0996, 0.7715], ["O", 0.9894, 0.4958, 0.6808], ["O", 0.6054, 0.9152, 0.9029], ["O", 0.3847, 0.5904, 0.7308], ["O", 0.3542, 0.6656, 0.9609], ["O", 0.0916, 0.3423, 0.7355], ["O", 0.0211, 0.0354, 0.6819], ["O", 0.5133, 0.4877, 0.6809], ["Al", 0.0254, 0.9494, 0.8828], ["Ti", 0.289, 0.8604, 0.8238], ["O", 0.4942, 0.2034, 0.9065], ["Ti", 0.6509, 0.1097, 0.7111], ["Ti", 0.2146, 0.1328, 0.8204], ["O", 0.5712, 0.3427, 0.7932], ["O", 0.623, 0.1399, 0.7943]]}, "definitions": "The barrier for holes is the channel's valence edge less the insulator's, and that for electrons is the insulator's conduction edge less the channel's. By our own rule, the glass's valence edge passes over one filled level for every 20 anions, which in oxides usually puts it 0.2 to 0.7 eV under the highest, and with nitrogen can put it further. Its conduction edge passes over up to as many empty levels that are spread over fewer than ten atoms.", "run_times": ["r²SCAN and HSE06 on the channel's crystal (8 atoms): 8 s on 16 vCPUs (Intel Xeon).", "melt, quench and vibrations of the glass with PET-MAD, 6 runs (114 atoms): 1,011 to 3,259 s each on 4 vCPUs (AMD EPYC, Intel Xeon).", "r²SCAN relaxation of the glass in the DFT code, 6 runs (114 atoms): 155 to 1,145 s each on 16 vCPUs (AMD EPYC, Intel Xeon).", "levels of the glass in the DFT code, once with HSE06 and twice with dielectric-dependent PBE0, 6 runs (114 atoms): 428 to 789 s each on 16 vCPUs (AMD EPYC, Intel Xeon).", "melt and quench of the insulator on the channel with PET-MAD, 10 runs (277 atoms): 610 to 2,053 s each on 16 vCPUs (AMD EPYC, Intel Xeon).", "r²SCAN relaxation of the stack in the DFT code, 10 runs (373 atoms): 211 to 459 s each on 16 vCPUs (AMD EPYC, Intel Xeon)."]}